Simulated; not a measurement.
{"formula": "Cu2GaAlTe4", "space_group": "I-4", "property": "point defect", "of": {"defect": "Co on Cu's site", "site": ["Cu", "2c", 0, 0.5, 0.25]}, "method": {"name": "HSE06 supercell at one k-point, with the atoms held where r²SCAN+rVV10 left them after a search in PBEsol, and corrected for its size", "program": "VASP 6.6.1, with our DFT code for the band gap and the permittivities, and pydefect 0.10.1 for the correction", "known_error": "Twelve levels of V to Ni in five semiconductors, none an oxide or halide, lay 0.2 eV too near the valence band on average and up to 0.75."}, "notes": ["Charges from +4 to −2 were calculated, in a supercell of 48 atoms whose images lie 11.2 Å apart. There, at one mean-value k-point, away from Γ, VASP relaxed 32 defect structures with PBEsol, and then, with r²SCAN+rVV10, the best at each charge that the defect held. A relaxation stops, often at its first step in the second functional, once it is predicted to gain under 4 meV more in the first or 8 meV in the second, and that gain is counted. One that runs out of steps may have up to 50 meV left. The size correction (after Kumagai and Oba) uses a static permittivity of 11.4 to 12.0 by axis. Of two sites it is on the one that is lowest at a charge of +2, by 0.04 eV in PBEsol. Its other charges were started only there, and on another site its levels may differ.", "Where Co has a partly filled d or f shell, its levels are less sure, since its structures and spins are r²SCAN's, and a hybrid too can misplace such a shell.", "Only the nearest neighbours are listed, so longer bonds may be left out.", "The remaining notes are on the crystal's structure and ground state.", "r²SCAN+rVV10 puts Cu's and Ag's filled d levels too high, so such a compound's gap is typically 0.6 to 1.1 eV too narrow, and can close.", "With spin–orbit coupling a gap in r²SCAN+rVV10 is usually too narrow, so it needn't be nearer the real one than the gap without."], "values": {"host_band_gap_eV": 1.59, "stable_charges": [1, 0], "transition_levels": [{"charges": "+1/0", "above_valence_band_eV": 0.47, "below_conduction_band_eV": 1.12}]}, "structure": {"cell": {"a": 6.009, "c": 11.95}, "sites": [["Cu", "2a", 0, 0, 0], ["Cu", "2c", 0, 0.5, 0.25], ["Ga", "2b", 0, 0, 0.5], ["Al", "2d", 0, 0.5, 0.75], ["Te", "8g", 0.2395, 0.2497, 0.1253]], "relaxed_in": "r²SCAN+rVV10", "starting_structure": "a calculated one from the Open Quantum Materials Database"}, "ground_state": {"method": "r²SCAN+rVV10", "program": "our DFT code", "energy_above_hull_meV_per_atom": 1, "magnetic_order": "none"}, "notes_on_the_results": {"notes": ["VASP then ran HSE06 on three of the defect's structures and on the perfect cell, with the atoms held. Those are the states that were stable in r²SCAN or might become so, and the hybrid hasn't tested any other charge. The valence-band top is the perfect cell's highest level, moved by r²SCAN's step from its k-point to the true top, and the gap of 1.6 eV is HSE06's by our DFT code. These values leave out spin–orbit coupling, which narrows the ground state's gap by 0.16 eV.", "As the Fermi level rises through the gap, the defect's charge goes from +1 to 0. (+1/0) lies 0.47 eV above the valence-band top and 1.12 eV below the conduction-band bottom. No negative state was found to be stable in the gap.", "Counting from the valence-band top, the study from r²SCAN+rVV10's energies, in the same gap, has (+1/0) at 0.49 eV.", "At a charge of +1, with three unpaired electrons and 91% of the atoms' spin on one Co, it has 4 Te at 2.58 Å, where Cu had 4 Te at 2.56 Å. At a charge of 0, with two unpaired electrons and 98% of the atoms' spin on one Co, it has 4 Te at 2.57 Å, where Cu had 4 Te at 2.56 Å."]}, "run_times": {"this_property": ["Our DFT code, r²SCAN single point, 2 runs (8 atoms): 13 s (4×4×4 k-mesh) and 22 s (200 k-points) on 4 vCPUs.", "Our DFT code, r²SCAN single point with band energies, 3 runs (8 atoms): from 12 s (5×5×5 k-mesh, bands at 4 k-points) to 27 s (4×4×4 k-mesh, bands at 62 k-points) on 4 vCPUs (AMD EPYC), summing to 55 s.", "Our DFT code, HSE06 single point with band energies (8 atoms, 75 k-points, bands at 4 k-points): 96 s on 16 vCPUs (AMD EPYC).", "Our DFT code, r²SCAN DFPT Γ-point phonons, permittivity and Born charges with their ground state (8 atoms, 5×5×5 k-mesh, 8×8×8 k-mesh for the density and further k-points of its own for the field's response): 89 s on 16 vCPUs (AMD EPYC).", "pydefect, finite-size charge corrections, 33 runs: 2 to 3 s each on 4 vCPUs, summing to 80 s.", "Its runs, timed or not, include those on the perfect crystal, and the semilocal search for the defect's structures."]}}